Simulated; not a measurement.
{"title": "Selective deposition: the packing of a layer of SiMe₂(NMe₂)₂ [bis(dimethylamino)dimethylsilane] on bare cubic TaN(100), distorted", "series": [{"series": "Selective deposition: a layer of SiMe₂(NMe₂)₂ [bis(dimethylamino)dimethylsilane] on each surface", "what_changes": "the surface"}, {"series": "Selective deposition: a layer of each inhibitor on bare cubic TaN(100), distorted", "what_changes": "the inhibitor"}], "layer": "a layer of SiC₄H₁₂N and C₂H₆N from SiMe₂(NMe₂)₂, held by Si–N and N–Ta bonds", "equation": "SiMe₂(NMe₂)₂ → SiC₄H₁₂N* + C₂H₆N*", "notation": "A star marks what is bound to the surface. The bonds to the face that are named or listed are only those of each molecule's largest fragment.", "method": {"slab": "The slab was cut from the bulk crystal, with 3 atomic layers. The lowest is held at the bulk's places. The best arrangements from annealing with the learned potential PET-MAD-S were at most 0.01 eV lower in DFT. For this record DFT relaxed all but the 32 held atoms of the slab's 96 (Ta₄₈N₄₈), in a periodic cell of 12.41 by 12.41 Å at 90° (1.54 nm²) that is 22.5 Å high.", "dft": "Plane-wave PAW DFT, with a cutoff of 510 eV (around which the plane waves fade out), a 3×3 mesh of k-points centred on Γ, Gaussian smearing of 0.2 eV and a dipole correction. Each gas is one molecule in a box, at the same cutoff. Structures were converged on r²SCAN+rVV10's own forces, nearly always to 0.04 eV/Å, and to 0.1 unless a doubt says otherwise, by our optimiser, in which a learned potential only chooses the next point. Each energy is then a single point with a search for lower electronic states, magnetic ones included. The values in optB88-vdW, rev-vdW-DF2 and RPBE are such single points on r²SCAN+rVV10's structures, and not those methods' own minima or saddles. RPBE has no dispersion term, so can put a state that dispersion binds, as it does a large adsorbed molecule, far too high.", "form": "Its form is the product of a first reaction on the clean face: scission of its Si–NMe₂ bond. Our rule on r²SCAN+rVV10's rates picked it as the likeliest to last, of the forms that were calculated.", "search": "Molecules were added one at a time, from 261 starts in all, which the potential PET-MAD (PET-MAD-S 1.6, learned from r²SCAN without spin), with D3(BJ) added, relaxed and ranked. In that search each took the lowest site that was left, and the earlier ones kept theirs, though DFT may have preferred other sites at each coverage. That potential would flatten this face, so its forces on the face's atoms were shifted to vanish at DFT's structure. The best were also annealed from 450 K with a second learned potential. At each listed coverage DFT took a few steps from the best few of each search, and relaxed the lowest. A lower packing may exist."}, "known_errors": ["This method's transition states missed our check against measurements: r²SCAN+rVV10 put 18 of 19, mostly of small molecules on silicon and metals, lower against the gas than experiments do, and was off by 0.38 eV on average (76% of their mean size, or 3.7 decades in a rate at 250 °C), and rev-vdW-DF2 by 0.30 eV (59%). A second check judged r²SCAN+rVV10's mean errors by pass marks that we fixed beforehand. Its measurements are mostly of small molecules, and its desorptions mostly of weakly bound ones, near 200 K. The 55 free-energy barriers to desorption from metals were 22% off, mostly too high, which passes, but is no better than guessing one value for all (rev-vdW-DF2 was 30% off, mostly too low, and misses). Without Au and Ag r²SCAN+rVV10's error is 32%, which would miss. The 31 on bare oxides and graphite were 18% off, which passes (rev-vdW-DF2 was 29% off, and misses). The 20 prefactors of desorption were 1.5 decades off, mostly too high, which only just passes, but is no better than guessing one value for all. The 16 free-energy barriers to a first reaction on metals were 26% off, mostly too low, which misses (rev-vdW-DF2 was 26% off, mostly too low, and misses). The 14 free-energy barriers to a layer's decomposition on metals were 51% off, mostly too high, which misses, and is no better than guessing one value for all (rev-vdW-DF2 was 50% off, and misses). The worst was four times too high, in a perfect layer that left its fragments no free site, and 3 more layers gave no value. The 10 chances that a precursor reacts at a collision were 4.2 decades off, too high in 8, which misses, and is no better than guessing one value for all (rev-vdW-DF2 was 4.0 decades off, too high in 8, and misses). About half of those references are our estimates from the dose that saturates a face, whereas the calculation is for its best site. The 12 chances that H₂ or CH₄ reacts at a collision with a metal were 1.6 decades off, too high in 12, which passes (rev-vdW-DF2 was 1.0 decades off, too high in 10, and passes). The 43 full layers' densities were 27% off, which misses. On metals the outcome was right for 42 of 43 molecules that react on heating, and 18 of 27 that leave whole, which misses. Another 5 of its slowest cases hadn't ended. No rate was checked for a precursor of Mo, Ru or Hf, on a native oxide, or for any precursor on a layer.", "Of 30 random early layers that were searched again, twice as hard and from another seed, 28 (nine on conductors) were compared in r²SCAN+rVV10, as the other two had since been given another form. The full layer's count changed in 10 (36%), by one molecule in seven and by two in three, so its density is rough. At the same coverage the mean energy of adding moved by 0.05 eV on average (4% of its mean size), either way. The first molecule's moved by over 0.1 eV in five, and by 0.69 eV (32%) at most.", "Real cubic TaN has vacancies. This perfect, thin slab distorts, which lifts one top N in four and lowers the energy by about 0.17 eV for each top Ta. That pattern is this cell's, not a measured one, and an adsorbate can change it.", "Every molecule takes one form, that of the first on the clean face, and counts only if it lies about as close to the face as that. Later reactions, such as further bonds to the face or cross-links, are left out, as are the barriers to adding each molecule. The cell holds a whole number of molecules, so the density comes in steps of 0.65 per nm². A real layer has disorder and gaps that so small a cell can't show.", "Energies are electronic ones, extrapolated to no smearing, with no zero-point, thermal or entropy terms and no spin–orbit coupling. They hold for this slab and coverage, and the slab's size wasn't varied for this case.", "These are calculated steps on ideal slabs, and no forecast of whether or where a film grows, even where the methods agree. A rule that we built on such steps called 22 of 50 published cases of selective deposition rightly (44%), where always saying “no selectivity” gets 25.", "The TaN(100) slab isn't in its lowest form. The values here count from the slab as it was prepared, unless they say otherwise. We didn't test whether a state has taken a lower form.", "Our TaN(100) has only three planes, which may be too few. "], "doubts": ["Some of these results are doubtful; see the notes after them."], "coverages": {"about": "An energy of adding is the equation's, for each molecule that was added since the row before, and is negative where that is favourable. Heights are those of each molecule's top atom above the clean face's four highest heavy atoms. The hidden share and the widest opening (a circle's diameter) are of the molecules' van der Waals spheres, seen from straight above. The spacing is the mean distance to the nearest molecule's foot. Charges are Bader's, for each molecule's largest fragment. All but the energies are r²SCAN+rVV10's.", "in_order": [{"molecules": 0, "per_nm2": 0.0, "dipole_e_Å": 0.33, "cell's_moment_muB": 0.1, "work_function_eV": 3.34}, {"molecules": 1, "per_nm2": 0.6, "energy_of_adding_eV": {"r²SCAN+rVV10": -2.71, "rev-vdW-DF2": -2.25, "optB88-vdW": -2.48, "RPBE": -0.14}, "bonds_to_the_face": {"Si–N": {"for_each_molecule": 1.0, "mean_Å": 1.73}, "N–Ta": {"for_each_molecule": 1.0, "mean_Å": 2.4}}, "heights_Å": [4.1], "spacing_Å": 12.4, "hidden_share": 0.41, "widest_opening_Å": 6.9, "charge_e": 0.78, "dipole_e_Å": 1.02, "cell's_moment_muB": 0.3, "work_function_eV": 2.6}, {"molecules": 2, "per_nm2": 1.3, "is": "the full layer", "bonds_to_the_face": {"Si–N": {"for_each_molecule": 1.0, "mean_Å": 1.73}, "N–Ta": {"for_each_molecule": 1.0, "mean_Å": 2.4}}, "heights_Å": [4.0, 4.0], "spacing_Å": 6.7, "hidden_share": 0.8, "widest_opening_Å": 3.5, "charge_e": 0.76, "dipole_e_Å": 1.32, "cell's_moment_muB": 0.1, "work_function_eV": 2.2}, {"molecules": 3, "per_nm2": 1.9, "is": "one more than the full layer", "bonds_to_the_face": {"Si–N": {"for_each_molecule": 1.0, "mean_Å": 1.73}, "N–Ta": {"for_each_molecule": 0.7, "mean_Å": 2.43}}, "heights_Å": [4.3, 4.3, 4.5], "spacing_Å": 6.2, "hidden_share": 0.99, "widest_opening_Å": 0.6, "charge_e": 0.75, "dipole_e_Å": 1.37, "cell's_moment_muB": 0.8, "work_function_eV": 2.08}]}, "full_layer": {"criterion": "By our own criterion the layer is full once further molecules would each gain over 0.7 eV less than the first, on average. That includes 0.2 eV, as its first molecule lies deeper than in the separate calculation on the clean face. The rest is the least limit that we use.", "molecules": 2, "per_nm2": 1.3, "count_by_each_method_among_the_listed_coverages": {"r²SCAN+rVV10": 2, "rev-vdW-DF2": 2, "optB88-vdW": 2, "RPBE": 1}}, "values": [{"quantity": "the energy of adding the first molecule", "eV": {"r²SCAN+rVV10": -2.71, "rev-vdW-DF2": -2.25, "optB88-vdW": -2.48, "RPBE": -0.14}, "agreement": "The slab's 3 methods with dispersion agree on the sign, and span 0.46 eV, or 17% of r²SCAN+rVV10's value. RPBE, without dispersion, has the same sign as r²SCAN+rVV10."}, {"quantity": "the mean energy of adding a molecule, up to the full layer", "eV": {"r²SCAN+rVV10": -2.61, "rev-vdW-DF2": -2.13, "optB88-vdW": -2.4, "RPBE": 0.23}, "agreement": "The slab's 3 methods with dispersion agree on the sign, and span 0.48 eV, or 18% of r²SCAN+rVV10's value. RPBE, without dispersion, has the opposite sign to r²SCAN+rVV10."}], "notes": ["optB88-vdW's values are less sure, since the program warned of the cell with 3 molecules (density in vacuum).", "In optB88-vdW the atoms' moments differ much from r²SCAN+rVV10's in the clean slab, the cell with 1 molecule, the cell with 2 molecules, the cell with 3 molecules and the layer with a hole.", "rev-vdW-DF2's values are less sure, since the program warned of the cell with 3 molecules (density in vacuum).", "In rev-vdW-DF2 the atoms' moments differ much from r²SCAN+rVV10's in the clean slab, the cell with 1 molecule, the cell with 2 molecules, the cell with 3 molecules and the layer with a hole.", "RPBE's values are less sure, since the program warned of the cell with 3 molecules (density in vacuum).", "In RPBE the atoms' moments differ much from r²SCAN+rVV10's in the clean slab, the cell with 1 molecule, the cell with 2 molecules, the cell with 3 molecules and the layer with a hole."], "structure": {"about": "The full layer as r²SCAN+rVV10 relaxed it, in Å, without the hydrogens on carbon. The vacuum lies along +z.", "cell_in_the_plane": [[12.41, 0.0], [0.0, 12.41]], "molecules": ["Si 5.92 5.85 12.93; C 7.31 5.03 13.86; C 5.30 7.31 13.90; C 3.26 5.05 13.21; N 4.58 4.63 12.71; C 4.85 3.29 13.27; C 10.86 6.37 13.15; N 10.55 7.65 12.56; C 9.28 8.11 13.02", "Si 0.32 9.77 12.95; C -1.05 10.67 13.85; C 1.04 8.43 14.03; C 2.98 10.63 13.18; N 1.65 11.01 12.67; C 1.37 12.37 13.16; C 11.55 2.55 13.49; N 10.76 1.76 12.56; C 9.52 1.39 13.21"], "atoms_of_the_face_that_they_are_bonded_to": "Ta 4.75 4.71 10.31; Ta 10.94 7.86 10.45; Ta 10.92 1.67 10.51; Ta 1.49 10.81 10.29; N 6.27 6.23 11.28; N 0.04 9.38 11.28"}, "notes_on_the_results": {"doubts": ["The program warned of the clean slab (uncompensated moments).", "The program warned of the cell with 1 molecule (changed order).", "The single point of the cell with 2 molecules lies 0.05 eV below its relaxation's last energy, so the two are in unlike electronic states.", "The program warned of the cell with 2 molecules (changed order).", "The program warned of the cell with 3 molecules (density in vacuum)."]}, "run_times": ["search for a layer's packing with the learned potential PET-MAD and D3(BJ), 3 runs (123 to 177 atoms): 313 to 628 s each on 32 vCPUs (AMD EPYC).", "r²SCAN+rVV10 relaxation, with the learned potential PET-MAD choosing the steps, 3 runs (96 to 123 atoms): 185 to 494 s each on 16 vCPUs (AMD EPYC, Intel Xeon).", "r²SCAN+rVV10 single point, with a search for lower electronic states, 6 runs (96 to 177 atoms): 5,657 to 12,407 s each on 32 vCPUs (AMD EPYC, Intel Xeon).", "anneals by molecular dynamics, and relaxations with a learned potential, and not DFT, 3 runs (123 to 177 atoms): 38 to 75 s each on one shared H100.", "r²SCAN+rVV10 start of a relaxation, with the learned potential PET-MAD choosing the steps, 15 runs (123 to 177 atoms): 640 to 3,329 s each on 16 vCPUs (Intel Xeon).", "r²SCAN+rVV10 relaxation of a molecule in the DFT code, with the learned potential PET-MAD choosing the steps (27 atoms): 38 s on 8 vCPUs (AMD EPYC).", "r²SCAN+rVV10 single point of a molecule in the DFT code, with a search for lower electronic states (27 atoms): 45 s on 8 vCPUs (AMD EPYC).", "search for a layer's weakest molecule with the learned potential PET-MAD and D3(BJ) (150 atoms): 45 s on 16 vCPUs (AMD EPYC).", "rev-vdW-DF2 single point, with a search for lower electronic states, 4 runs (96 to 177 atoms): 415 to 929 s each on 32 vCPUs (AMD EPYC, Intel Xeon).", "optB88-vdW single point, with a search for lower electronic states, 4 runs (96 to 177 atoms): 463 to 1,971 s each on 32 vCPUs (AMD EPYC, Intel Xeon).", "RPBE single point, with a search for lower electronic states, 4 runs (96 to 177 atoms): 400 to 1,166 s each on 32 vCPUs (AMD EPYC, Intel Xeon).", "rev-vdW-DF2 single point of a molecule in the DFT code, with a search for lower electronic states (27 atoms): 41 s on 8 vCPUs (AMD EPYC).", "optB88-vdW single point of a molecule in the DFT code, with a search for lower electronic states (27 atoms): 44 s on 8 vCPUs (AMD EPYC).", "RPBE single point of a molecule in the DFT code, with a search for lower electronic states (27 atoms): 24 s on 8 vCPUs (AMD EPYC)."]}